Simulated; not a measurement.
{"material": "Zr3Cu2Zn", "space_group": "Fd-3m (227)", "method": "Plane-wave PAW DFT in our DFT code, on a perfect, fully ordered crystal, which may really be disordered, or stable only at another pressure or temperature. The main method, r²SCAN, relaxed it at 0 K within its space group, and searched its primitive cell for a lower electronic or magnetic state. Its Fermi surface is in r²SCAN, PBEsol, LAK (the meta-GGA of Lebeda, Aschebrock and Kümmel), HSE06 and r²SCAN with spin–orbit coupling, all from that structure and any moments, with no further search. Spin–orbit coupling is left out unless it's named. The interpolated bands were cut into sheets at a row of energies, for a thermal mean at 295 K, and Chambers's formula was summed over the electrons' semiclassical orbits on them, without magnetic breakdown. Except in any section on phonons, the scattering isn't calculated. Every state is assumed to have either the same mean free path λ or the same relaxation time, whose size then cancels from the weak-field Hall coefficient. In r²SCAN, PBEsol, LAK, HSE06 and r²SCAN with spin–orbit coupling the sheets are the program's coarser ones, since the run with the usual ones failed. The Hall tensors for assumed scattering in r²SCAN, PBEsol, LAK and HSE06, at 295 K, and any bands' parts of them, come instead from further runs, in which our own code summed the weak-field limit of Chambers's formula over the sheets' triangles, with no orbits. Those sheets were cut at the usual accuracy.", "definitions": "The Hall tensor R is that of E = (R B) × J, and is negative for electrons. Its mean is a third of its trace. The Hall density is 1/|eR|, from that mean, and counts the carriers only for a single round pocket. ρλ is the resistivity times an equal path, and its mean is that of the mean conductivity. The Hall mobility is the size of the mean R over the mean resistivity, so in an anisotropic metal it mixes directions. It's left out where the anisotropy is extreme, or puts it above the mobility for every choice of axes. The ballistic conductance is per area of the named plane. x lies along a, y in the plane of a and b, and z at right angles to both.", "tests": "Our tests, as shares of a Hall tensor's largest component (or of 0.5e-10 m³/C, if that is more), for assumed scattering: in the main method, finer meshes and sheets moved about 4,000 metals' tensors at 0 K by a median 0.3%, about one in 100 by over 10%, and the worst by 56%. Our own sum over the triangles stands in for the orbits where the usual sheets failed, where ρλ differs over tenfold between directions, or where the tensors at 0 and 295 K lie very far apart. In PBEsol, VASP with BoltzTraP2 repeated 131 cells of up to 8 atoms within a median 2.5% for equal paths and 5% for equal times, though a tenth were over about 20% off, and the worst 73%. The finer settings moved the mean transverse magnetoresistance at 100 T nm by a median 0.3% of itself and up to 20%, where it's over 0.001%. HSE06's k-mesh is twice as coarse as the others', and neither it nor the phonons' meshes were tested.", "lab_check": "Our Hall coefficients missed their lab check, which was fixed beforehand for equal paths. In 15 nonmagnetic compounds at room temperature, two of them silicides and none an aluminide, the main method's differed from the measured ones by a median 59%, with one sign wrong, and 5 of 14 elements' signs were wrong too. For equal times the compounds' differed by 57%, with no sign wrong. With the phonons' own scattering they differed by 39%, with no sign wrong, in the 14 that gave a value. Most of the measurements are of films or were read off figures, and three doubtful ones were left out. Other studies of three of our worst misses, which we looked for only afterwards, differ from those used by up to tenfold and lie nearer to ours, so these figures may overstate our errors up to twofold.", "doubts": ["Some of these results are doubtful; see the notes after them."], "with_the_phonons'_scattering": "Its phonons weren't calculated, so its stability is unchecked too.", "Hall_coefficient_at_295_K_for_assumed_scattering_1e-10_m3_C": {"r²SCAN": {"equal_mean_free_paths": -1.48, "equal_relaxation_times": -1.01}, "PBEsol": {"equal_mean_free_paths": -0.364, "equal_relaxation_times": 0.504}, "LAK": {"equal_mean_free_paths": -1.42, "equal_relaxation_times": -2.36}, "HSE06": {"equal_mean_free_paths": -1.98, "equal_relaxation_times": -1.75}, "r²SCAN with spin–orbit coupling": {"equal_mean_free_paths": -1.67, "equal_relaxation_times": -1.21}}, "its_mean_for_equal_paths": {"sign": "All 5 methods with a value have it negative, though they share that assumption.", "range_across_methods_1e-10_m3_C": 1.62, "as_percent_of_their_mean_size": 120.0, "equal_times_give_the_opposite_sign_in": ["PBEsol"]}, "from_that_mean": {"r²SCAN": {"sign": "as of electrons", "Hall_density_1e22_per_cm3": 4.22, "Hall_density_per_atom": 0.734, "Hall_mobility_for_each_nm_of_path_cm2_V_s": 0.805}, "LAK": {"sign": "as of electrons", "Hall_density_1e22_per_cm3": 4.39, "Hall_density_per_atom": 0.762, "Hall_mobility_for_each_nm_of_path_cm2_V_s": 0.78}, "HSE06": {"sign": "as of electrons", "Hall_density_1e22_per_cm3": 3.16, "Hall_density_per_atom": 0.549, "Hall_mobility_for_each_nm_of_path_cm2_V_s": 1.09}, "r²SCAN with spin–orbit coupling": {"sign": "as of electrons", "Hall_density_1e22_per_cm3": 3.73, "Hall_density_per_atom": 0.649, "Hall_mobility_for_each_nm_of_path_cm2_V_s": 0.896}}, "by_band_in_r²SCAN_for_equal_paths": {"about": "The bands near the Fermi level, upwards in energy, but for those with next to no part. Two that a screw axis sticks together on a face of the zone count as one.", "bands": [{"percent_of_the_conductivity": 0.1, "part_of_the_mean_Hall_coefficient_1e-10_m3_C": 0.059}, {"percent_of_the_conductivity": 0.2, "part_of_the_mean_Hall_coefficient_1e-10_m3_C": 0.073}, {"percent_of_the_conductivity": 2.4, "part_of_the_mean_Hall_coefficient_1e-10_m3_C": 0.689}, {"percent_of_the_conductivity": 4.2, "part_of_the_mean_Hall_coefficient_1e-10_m3_C": 1.34}, {"percent_of_the_conductivity": 16.6, "part_of_the_mean_Hall_coefficient_1e-10_m3_C": 2.26}, {"percent_of_the_conductivity": 25.0, "part_of_the_mean_Hall_coefficient_1e-10_m3_C": 0.639}, {"percent_of_the_conductivity": 34.0, "part_of_the_mean_Hall_coefficient_1e-10_m3_C": -2.95}, {"percent_of_the_conductivity": 17.3, "part_of_the_mean_Hall_coefficient_1e-10_m3_C": -3.54}, {"percent_of_the_conductivity": 0.1, "part_of_the_mean_Hall_coefficient_1e-10_m3_C": -0.049}]}, "magnetoresistance": {"about": "The rise of the resistivity in a field, in % and to no finer than 0.001, for equal paths. It depends only on the field times the path. A mean is over fields and currents along x, y and z. These values have no lab check.", "transverse_mean": {"r²SCAN": {"100 T nm": 5.8, "1000 T nm": 100.0}, "PBEsol": {"100 T nm": 5.7, "1000 T nm": 94.0}, "LAK": {"100 T nm": 6.1, "1000 T nm": 120.0}, "HSE06": {"100 T nm": 5.5, "1000 T nm": 100.0}, "r²SCAN with spin–orbit coupling": {"100 T nm": 5.5, "1000 T nm": 100.0}}, "longitudinal_mean": {"r²SCAN": {"100 T nm": 2.6, "1000 T nm": 25.0}, "PBEsol": {"100 T nm": 2.5, "1000 T nm": 26.0}, "LAK": {"100 T nm": 2.8, "1000 T nm": 25.0}, "HSE06": {"100 T nm": 2.8, "1000 T nm": 26.0}, "r²SCAN with spin–orbit coupling": {"100 T nm": 2.4, "1000 T nm": 24.0}}}, "Fermi_surface": {"r²SCAN": {"rho_lambda_1e-16_ohm_m2": 18.4, "mean_speed_1e5_m_s": 2.05, "ballistic_conductance_1e15_S_m2": {"(001)": 0.409, "(110)": 0.406, "(111)": 0.41}}, "PBEsol": {"rho_lambda_1e-16_ohm_m2": 18.2, "mean_speed_1e5_m_s": 1.98, "ballistic_conductance_1e15_S_m2": {"(001)": 0.409, "(110)": 0.41, "(111)": 0.412}}, "LAK": {"rho_lambda_1e-16_ohm_m2": 18.2, "mean_speed_1e5_m_s": 2.0, "ballistic_conductance_1e15_S_m2": {"(001)": 0.411, "(110)": 0.408, "(111)": 0.413}}, "HSE06": {"rho_lambda_1e-16_ohm_m2": 18.1, "mean_speed_1e5_m_s": 2.5, "ballistic_conductance_1e15_S_m2": {"(001)": 0.413, "(110)": 0.412, "(111)": 0.414}}, "r²SCAN with spin–orbit coupling": {"rho_lambda_1e-16_ohm_m2": 18.7, "mean_speed_1e5_m_s": 2.02, "ballistic_conductance_1e15_S_m2": {"(001)": 0.402, "(110)": 0.399, "(111)": 0.403}}}, "at_0_K": {"Hall_coefficient_1e-10_m3_C": {"r²SCAN": {"equal_mean_free_paths": -2.66, "equal_relaxation_times": -1.71}}, "largest_change_of_a_component_with_finer_meshes_and_sheets_in_r²SCAN": {"equal_mean_free_paths": {"1e-10_m3_C": 0.051, "percent_of_the_largest_component": 1.9}, "equal_relaxation_times": {"1e-10_m3_C": 0.02, "percent_of_the_largest_component": 1.2}}}, "copper_calculated_likewise": {"Hall_coefficient_at_295_K_1e-10_m3_C": {"with_the_phonons'_scattering": {"r²SCAN": -0.399, "PBEsol": -0.389, "RPBE": -0.477}, "equal_mean_free_paths": {"r²SCAN": -0.357, "PBEsol": -0.358, "LAK": -0.35, "HSE06": -0.375}, "equal_relaxation_times": {"r²SCAN": -0.452, "PBEsol": -0.453, "LAK": -0.444, "HSE06": -0.472}}, "transverse_magnetoresistance_at_100_T_nm_percent": {"r²SCAN": 0.027, "PBEsol": 0.027, "LAK": 0.027, "HSE06": 0.028}}, "structure_in_r²SCAN": {"conventional_cell": {"lengths_A": [11.8598, 11.8598, 11.8598], "angles_deg": [90.0, 90.0, 90.0]}, "primitive_vectors_A": [[0.0, 5.9299, 5.9299], [5.9299, 0.0, 5.9299], [5.9299, 5.9299, 0.0]], "fractional_sites": [["Zr", 0.4478, 0.0522, 0.0522], ["Zr", 0.0522, 0.4478, 0.4478], ["Zr", 0.0522, 0.4478, 0.0522], ["Zr", 0.4478, 0.0522, 0.4478], ["Zr", 0.0522, 0.0522, 0.4478], ["Zr", 0.4478, 0.4478, 0.0522], ["Zr", 0.8022, 0.1978, 0.8022], ["Zr", 0.1978, 0.8022, 0.1978], ["Zr", 0.1978, 0.8022, 0.8022], ["Zr", 0.8022, 0.1978, 0.1978], ["Zr", 0.1978, 0.1978, 0.8022], ["Zr", 0.8022, 0.8022, 0.1978], ["Cu", 0.83, 0.83, 0.83], ["Cu", 0.83, 0.83, 0.5099], ["Cu", 0.83, 0.5099, 0.83], ["Cu", 0.5099, 0.83, 0.83], ["Cu", 0.42, 0.42, 0.7401], ["Cu", 0.42, 0.42, 0.42], ["Cu", 0.42, 0.7401, 0.42], ["Cu", 0.7401, 0.42, 0.42], ["Zn", 0.625, 0.625, 0.625], ["Zn", 0.625, 0.625, 0.125], ["Zn", 0.625, 0.125, 0.625], ["Zn", 0.125, 0.625, 0.625]]}, "notes_on_the_results": {"doubts": ["In HSE06 the program warned of a possible lower state, with a gap or unpaired spins, though true metals can get that warning too. None was searched for.", "In r²SCAN its bands' parts of the mean Hall coefficient for equal paths nearly cancel, so unequal scattering could change even its sign.", "In r²SCAN with spin–orbit coupling the run for a better Hall tensor at 295 K gave no value, so it's that of the program's orbits, and may be 10% off or much more.", "In PBEsol the Hall tensor's terms change sharply with energy, which our row of energies may not resolve, so at 295 K it may be 10% off or more."]}, "run_times": ["r²SCAN relaxation of the crystal, with a search for lower electronic states, in our DFT code (24 atoms): 380 s on 32 vCPUs (Intel Xeon).", "r²SCAN Fermi sheets at 295 K, with their orbits in a magnetic field, in our DFT code, in which at least one calculation stopped for want of memory, 2 runs: 140 to 286 s each on 16 vCPUs (AMD EPYC, Intel Xeon).", "r²SCAN Fermi sheets at 295 K, with their orbits in a magnetic field, in our DFT code (24 atoms): 291 s on 32 vCPUs (Intel Xeon).", "r²SCAN Fermi sheets at 0 K, with their orbits in a magnetic field, in our DFT code, 2 runs (24 atoms): 51 to 115 s each on 16 vCPUs (AMD EPYC).", "PBEsol Fermi sheets at 295 K, with their orbits in a magnetic field, in our DFT code, in which at least one calculation stopped for want of memory: 292 s on 16 vCPUs (Intel Xeon).", "PBEsol Fermi sheets at 295 K, with their orbits in a magnetic field, in our DFT code (24 atoms): 158 s on 16 vCPUs (AMD EPYC).", "LAK Fermi sheets at 295 K, with their orbits in a magnetic field, in our DFT code, in which at least one calculation stopped for want of memory, 2 runs: 155 to 237 s each on 16 vCPUs (AMD EPYC, Intel Xeon).", "LAK Fermi sheets at 295 K, with their orbits in a magnetic field, in our DFT code (24 atoms): 226 s on 32 vCPUs (Intel Xeon).", "HSE06 Fermi sheets at 295 K, with their orbits in a magnetic field, in our DFT code, in which at least one calculation stopped for want of memory: 784 s on 16 vCPUs (Intel Xeon).", "HSE06 Fermi sheets at 295 K, with their orbits in a magnetic field, in our DFT code (24 atoms): 377 s on 16 vCPUs (Intel Xeon).", "r²SCAN with spin–orbit coupling Fermi sheets at 295 K, with their orbits in a magnetic field, in our DFT code, in which at least one calculation stopped for want of memory, 2 runs: 438 to 652 s each on 16 vCPUs (Intel Xeon).", "r²SCAN with spin–orbit coupling Fermi sheets at 295 K, with their orbits in a magnetic field, in our DFT code (24 atoms): 280 s on 32 vCPUs (Intel Xeon).", "r²SCAN Fermi sheets at 295 K, for the sum over their triangles, in our DFT code, in which at least one calculation stopped for want of memory: 294 s on 16 vCPUs (Intel Xeon).", "r²SCAN Fermi sheets at 295 K, for the sum over their triangles, in our DFT code, in which at least one calculation stopped for want of memory: 119 s on 32 vCPUs (AMD EPYC).", "r²SCAN Fermi sheets at 295 K, for the sum over their triangles, in our DFT code (24 atoms): 525 s on 32 vCPUs (AMD EPYC).", "PBEsol Fermi sheets at 295 K, for the sum over their triangles, in our DFT code, in which at least one calculation stopped for want of memory: 179 s on 16 vCPUs (AMD EPYC).", "PBEsol Fermi sheets at 295 K, for the sum over their triangles, in our DFT code, in which at least one calculation stopped for want of memory: 93 s on 32 vCPUs (AMD EPYC).", "PBEsol Fermi sheets at 295 K, for the sum over their triangles, in our DFT code (24 atoms): 999 s on 32 vCPUs (Intel Xeon).", "LAK Fermi sheets at 295 K, for the sum over their triangles, in our DFT code, in which at least one calculation stopped for want of memory: 277 s on 16 vCPUs (AMD EPYC).", "LAK Fermi sheets at 295 K, for the sum over their triangles, in our DFT code, in which at least one calculation stopped for want of memory: 267 s on 32 vCPUs (Intel Xeon).", "LAK Fermi sheets at 295 K, for the sum over their triangles, in our DFT code (24 atoms): 558 s on 32 vCPUs (AMD EPYC).", "HSE06 Fermi sheets at 295 K, for the sum over their triangles, in our DFT code, in which at least one calculation stopped for want of memory: 369 s on 16 vCPUs (Intel Xeon).", "HSE06 Fermi sheets at 295 K, for the sum over their triangles, in our DFT code, in which at least one calculation stopped for want of memory: 165 s on 32 vCPUs (AMD EPYC).", "HSE06 Fermi sheets at 295 K, for the sum over their triangles, in our DFT code (24 atoms): 918 s on 32 vCPUs (AMD EPYC).", "r²SCAN with spin–orbit coupling Fermi sheets at 295 K, for the sum over their triangles, in our DFT code, in which at least one calculation stopped for want of memory: 575 s on 16 vCPUs (Intel Xeon).", "r²SCAN with spin–orbit coupling Fermi sheets at 295 K, for the sum over their triangles, in our DFT code, in which at least one calculation stopped for want of memory, 2 runs: 269 to 621 s each on 32 vCPUs (AMD EPYC, Intel Xeon)."]}